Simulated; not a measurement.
{"material": "GaN with Sc on 25% of the cation sites, with the dopants filling whole columns along c, stress-free", "wanted": "its permittivity, stiffness and piezoelectric constants", "series": ["GaN with 12 Sc on cation sites, in a cell of 48 formula units, stress-free: the dopants' arrangement changes", "GaN with n Sc on cation sites, in a cell of 48 formula units, with the dopants filling whole columns along c, stress-free: the number n changes"], "method": "Plane-wave PAW DFT in our DFT code, at 0 K, in a neutral periodic cell of 48 formula units, Ga36Sc12N48, with a smooth cutoff centred at 570 eV (510 in HSE06). Structures were searched with the learned potential PET-MAD, and relaxed on the forces of r²SCAN+rVV10. The cell's a and c are relaxed, and it keeps its hexagonal shape. Values in r²SCAN, PBEsol, LDA and HSE06 are each relaxed again in that functional, on its own lattice. Gaps are between the last filled and the first empty level on four k-points that include Γ, after a search for lower electronic states. Optical permittivities and Born charges are by perturbation theory, on k-points that our DFT code refines. The ions' harmonic response, the stiffness and the Berry phases are by finite differences on a shifted 2×2×2 k-mesh, and in HSE06 on those four points.", "definitions": "Permittivities are relative and at fixed strain, stiffnesses are at fixed field, and piezoelectric constants are the proper ones. All are those of one domain, with no part from moving walls, hopping defects or a change of phase. Axis 3 is c, from a cation to the anion that it bonds along c, and the tensors are averaged about it. d33f = e33/C33 and e31f = e31 − e33·C13/C33 are a clamped film's, kt² = e33²/(e33² + ε₀·ε33·C33), and the sound speed is the longitudinal one at open circuit. The effective polar frequency is that at which one vibration with all the Born charges' strength would give the ions' part of the permittivity. The shifts are means along axis 3, for a field or a strain along it, and linearity is tested only there. Coordinations are Hoppe's effective ones.", "known_errors": ["Mean errors of r²SCAN+rVV10 against measurements at room temperature, with marks that were set beforehand: undoped wurtzites' stiffness, 5% on 15 values (mark 10%); undoped wurtzites' piezoelectric constants, 17% on 6 values (mark 20%); undoped wurtzites' static permittivity, 8% on 5 values (mark 15%); d33 in wurtzite alloys other than AlScN, 57% on 4 values (mark 30%), which misses; their gain in d33, 37% on 6 changes with doping (mark 50%); wurtzites' optical permittivity, 12% on 11 values (mark 10%) and 37% on 5 changes with doping (mark 50%), which misses.", "For GaN alone, the sizes were off by these amounts: static permittivity +0 to +1% (2 values); stiffness −2 to +5% (5 values); optical permittivity +1% (1 value).", "Most alloys' measured values are films' or resonators', and laboratories differ by up to about half, so that error may not all be the method's. Strained films, GaN's piezoelectric constants and hosts other than AlN, GaN and ZnO weren't checked against measurements.", "Against denser k-meshes, in three alloys, the semilocal permittivities, stiffnesses and e33 moved by 0.2% at most, and the shears' e by under 2%.", "In 8 polar cells VASP, along our DFT code's patterns of shifts, differed on average by 12.6% in the ions' part of ε33, 1.2% in e33 and 0.3% in C33.", "In 12 nitride alloys, the standard deviation between two or three quasi-random arrangements was 0 to 8% in e33, 1 to 12% in d33f and 0 to 5% in ε33."], "phases": {"wurtzite": {"static_permittivity_33": {"r²SCAN+rVV10": 12.12, "r²SCAN": 12.21, "PBEsol": 12.83, "LDA": 12.43, "HSE06": 11.79}, "static_permittivity_11": {"r²SCAN+rVV10": 10.42, "r²SCAN": 10.5, "PBEsol": 11.02, "LDA": 10.68, "HSE06": 10.09}, "optical_permittivity_33": {"r²SCAN+rVV10": 5.77, "r²SCAN": 5.76, "PBEsol": 6.28, "LDA": 6.16, "HSE06": 5.4}, "optical_permittivity_11": {"r²SCAN+rVV10": 5.69, "r²SCAN": 5.68, "PBEsol": 6.17, "LDA": 6.06, "HSE06": 5.32}, "e33_C_per_m2": {"r²SCAN+rVV10": 1.4, "r²SCAN": 1.32, "PBEsol": 1.36, "LDA": 1.44, "HSE06": 1.35}, "e31_C_per_m2": {"r²SCAN+rVV10": -0.5, "r²SCAN": -0.46, "PBEsol": -0.48, "LDA": -0.52, "HSE06": -0.47}, "e15_C_per_m2": {"r²SCAN+rVV10": -0.29, "r²SCAN": -0.26, "PBEsol": -0.28, "LDA": -0.3, "HSE06": -0.27}, "d33_pm_per_V": {"r²SCAN+rVV10": 7.5, "r²SCAN": 6.9, "PBEsol": 7.7, "LDA": 7.8, "HSE06": 7.0}, "d31_pm_per_V": {"r²SCAN+rVV10": -3.1, "r²SCAN": -2.9, "PBEsol": -3.2, "LDA": -3.3, "HSE06": -2.9}, "d15_pm_per_V": {"r²SCAN+rVV10": -3.5, "r²SCAN": -3.2, "PBEsol": -3.7, "LDA": -3.8, "HSE06": -3.1}, "d33f_pm_per_V": {"r²SCAN+rVV10": 4.89, "r²SCAN": 4.64, "PBEsol": 5.01, "LDA": 5.02, "HSE06": 4.69}, "e31f_C_per_m2": {"r²SCAN+rVV10": -1.08, "r²SCAN": -0.99, "PBEsol": -1.05, "LDA": -1.14, "HSE06": -1.01}, "thickness_coupling_kt2_percent": {"r²SCAN+rVV10": 6.0, "r²SCAN": 5.4, "PBEsol": 5.6, "LDA": 6.2, "HSE06": 5.7}, "C33_GPa": {"r²SCAN+rVV10": 286, "r²SCAN": 284, "PBEsol": 271, "LDA": 287, "HSE06": 287}, "C11_GPa": {"r²SCAN+rVV10": 303, "r²SCAN": 300, "PBEsol": 287, "LDA": 304, "HSE06": 307}, "C12_GPa": {"r²SCAN+rVV10": 143, "r²SCAN": 139, "PBEsol": 136, "LDA": 147, "HSE06": 140}, "C13_GPa": {"r²SCAN+rVV10": 118, "r²SCAN": 114, "PBEsol": 113, "LDA": 123, "HSE06": 116}, "C44_GPa": {"r²SCAN+rVV10": 81, "r²SCAN": 82, "PBEsol": 76, "LDA": 79, "HSE06": 85}, "sound_speed_along_c_km_per_s": {"r²SCAN+rVV10": 7.52, "r²SCAN": 7.51, "PBEsol": 7.32, "LDA": 7.45, "HSE06": 7.55}, "gap_eV": {"r²SCAN+rVV10": 2.85, "r²SCAN": 2.85, "PBEsol": 2.4, "LDA": 2.62, "HSE06": 3.65}, "lattice_constants_A": {"r²SCAN+rVV10": [3.267, 5.191], "r²SCAN": [3.274, 5.205], "PBEsol": [3.269, 5.196], "LDA": [3.239, 5.148], "HSE06": [3.274, 5.198]}, "what_explains_them_in_r²SCAN+rVV10": {"c_over_a": 1.589, "mean_u": 0.3835, "least_and_most_buckling_of_a_column_A": [0.47, 0.66], "volume_per_cation_site_A3": 24.0, "density_g_per_cm3": 5.366, "by_element": {"Ga": {"coordination": 4.0, "bond_A": 1.953, "bader_charge_e": 1.65, "born_charge_11_33_e": [2.69, 2.76], "shift_against_N_pm_per_MV_per_cm": 0.26, "shift_against_N_pm_per_percent_of_strain": 0.95}, "Sc": {"coordination": 4.0, "bond_A": 2.078, "bader_charge_e": 1.9, "born_charge_11_33_e": [3.06, 3.3], "shift_against_N_pm_per_MV_per_cm": 0.36, "shift_against_N_pm_per_percent_of_strain": 1.77}, "N": {"coordination": 3.9, "bond_A": 1.977, "bader_charge_e": -1.71, "born_charge_11_33_e": [-2.78, -2.89]}}, "largest_shear_stress_that_the_held_shape_leaves_GPa": 0.2, "effective_polar_frequency_11_33_per_cm": [544, 490], "ions'_part_of_the_permittivity_33": {"linear": 6.35, "between fields of ±1 MV/cm": 6.35}, "with_the_ions_clamped": {"e33_C_per_m2": -0.87, "C33_GPa": 384}, "ions'_part_of_e33_C_per_m2": {"linear": 2.26, "between strains of ±0.5%": 2.26}}}}, "changes": {"from": "GaN with Sc on 25% of the cation sites, stress-free", "the wurtzite phase's static permittivity along c": {"r²SCAN+rVV10": -0.38, "r²SCAN": -0.36, "PBEsol": -0.38, "LDA": -0.39, "HSE06": -0.34, "methods_agree_on_the_sign": "yes"}, "the wurtzite phase's e33, in C/m²": {"r²SCAN+rVV10": -0.12, "r²SCAN": -0.11, "PBEsol": -0.12, "LDA": -0.14, "HSE06": -0.1, "methods_agree_on_the_sign": "yes"}, "the wurtzite phase's d33 with its plane clamped, in pm/V": {"r²SCAN+rVV10": -0.75, "r²SCAN": -0.66, "PBEsol": -0.77, "LDA": -0.85, "HSE06": -0.64, "methods_agree_on_the_sign": "yes"}, "the wurtzite phase's thickness coupling kt², in %": {"r²SCAN+rVV10": -1.2, "r²SCAN": -1.0, "PBEsol": -1.2, "LDA": -1.3, "HSE06": -1.0, "methods_agree_on_the_sign": "yes"}, "the wurtzite phase's C33, in GPa": {"r²SCAN+rVV10": 17, "r²SCAN": 14, "PBEsol": 15, "LDA": 18, "HSE06": 14, "methods_agree_on_the_sign": "yes"}}, "r²SCAN+rVV10_structure_of_the_wurtzite_phase": {"cell_A": [[9.802, 0.0, 0.0], [0.0, 11.318, 0.0], [0.0, 0.0, 10.382]], "fractional_positions": {"Ga": "0.9958 0.0003 0.0007; 0.1607 0.2499 0.9998; 0.9998 0.1637 0.2504; 0.1620 0.4138 0.2509; 0.9958 0.0003 0.5007; 0.1607 0.2499 0.4998; 0.9998 0.1637 0.7504; 0.1620 0.4138 0.7509; 0.9985 0.5020 0.0013; 0.1589 0.7543 0.0011; 0.0021 0.6710 0.2500; 0.1599 0.9199 0.2511; 0.9985 0.5020 0.5013; 0.1589 0.7543 0.5011; 0.0021 0.6710 0.7500; 0.1599 0.9199 0.7511; 0.5039 0.2440 0.0008; 0.3296 0.1670 0.2503; 0.5039 0.2440 0.5008; 0.3296 0.1670 0.7503; 0.5032 0.7551 0.0016; 0.5028 0.9224 0.2509; 0.5032 0.7551 0.5016; 0.5028 0.9224 0.7509; 0.6718 0.9981 0.0006; 0.8330 0.2450 0.0011; 0.6690 0.1581 0.2500; 0.6718 0.9981 0.5006; 0.8330 0.2450 0.5011; 0.6690 0.1581 0.7500; 0.6705 0.4990 0.0034; 0.8374 0.7526 0.0013; 0.8375 0.9191 0.2503; 0.6705 0.4990 0.5034; 0.8374 0.7526 0.5013; 0.8375 0.9191 0.7503", "Sc": "0.3321 0.0011 0.9963; 0.5026 0.4065 0.2481; 0.3321 0.0011 0.4963; 0.5026 0.4065 0.7481; 0.3290 0.4977 0.9977; 0.3289 0.6738 0.2466; 0.3290 0.4977 0.4977; 0.3289 0.6738 0.7466; 0.8404 0.4128 0.2482; 0.8404 0.4128 0.7482; 0.6705 0.6729 0.2477; 0.6705 0.6728 0.7477", "N": "0.9994 0.0027 0.1889; 0.1630 0.2489 0.1891; 0.9985 0.1643 0.4392; 0.1522 0.4114 0.4379; 0.9994 0.0027 0.6889; 0.1630 0.2489 0.6891; 0.9985 0.1643 0.9392; 0.1522 0.4114 0.9379; 0.0099 0.5083 0.1880; 0.1560 0.7602 0.1877; 0.9988 0.6661 0.4388; 0.1543 0.9156 0.4385; 0.0099 0.5083 0.6880; 0.1560 0.7602 0.6877; 0.9988 0.6661 0.9388; 0.1543 0.9156 0.9385; 0.3298 0.0006 0.2009; 0.5016 0.2314 0.1874; 0.3308 0.1780 0.4382; 0.5093 0.4106 0.4514; 0.3298 0.0006 0.7008; 0.5016 0.2314 0.6874; 0.3308 0.1780 0.9382; 0.5093 0.4106 0.9515; 0.3270 0.4951 0.2005; 0.4998 0.7632 0.1879; 0.3315 0.6771 0.4507; 0.5110 0.9166 0.4384; 0.3270 0.4951 0.7005; 0.4998 0.7632 0.6879; 0.3315 0.6771 0.9507; 0.5110 0.9166 0.9384; 0.6706 0.9964 0.1890; 0.8329 0.2372 0.1885; 0.6688 0.1625 0.4388; 0.8346 0.4140 0.4518; 0.6706 0.9964 0.6890; 0.8329 0.2372 0.6885; 0.6688 0.1625 0.9388; 0.8346 0.4140 0.9518; 0.6698 0.4999 0.1910; 0.8454 0.7579 0.1880; 0.6690 0.6668 0.4520; 0.8344 0.9165 0.4390; 0.6698 0.4999 0.6910; 0.8454 0.7579 0.6880; 0.6690 0.6668 0.9520; 0.8344 0.9165 0.9390"}}, "run_times": ["one phase's search with PET-MAD, and its r²SCAN+rVV10 relaxations in our DFT code, 2 runs (96 atoms): 121 to 164 s each on 8 vCPUs (AMD EPYC).", "r²SCAN+rVV10 relaxations and responses to fields and strains, for 1 phase, in our DFT code (96 atoms): 138 s on one H200.", "the phases relaxed again in r²SCAN, in our DFT code, with steps from PET-MAD (96 atoms): 60 s on 8 vCPUs (AMD EPYC).", "r²SCAN relaxations and responses to fields and strains, for 1 phase, in our DFT code (96 atoms): 93 s on one H200.", "the phases relaxed again in PBEsol, in our DFT code, with steps from PET-MAD (96 atoms): 55 s on 8 vCPUs (AMD EPYC).", "PBEsol relaxations and responses to fields and strains, for 1 phase, in our DFT code (96 atoms): 62 s on one H200.", "the phases relaxed again in LDA, in our DFT code, with steps from PET-MAD (96 atoms): 43 s on 8 vCPUs (AMD EPYC).", "LDA relaxations and responses to fields and strains, for 1 phase, in our DFT code (96 atoms): 55 s on one H200.", "HSE06 relaxations and responses to fields and strains, for 1 phase, in our DFT code (96 atoms): 216 s on one H200."]}